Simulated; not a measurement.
{"formula": "Pt2InSn", "space_group": "Pmmn", "property": "electric field gradients and quadrupole couplings", "method": {"name": "r²SCAN", "program": "dft", "known_error": "These runs use's own PAW data, which differ from the ground state's."}, "notes": ["The gradients are for atoms at rest. Vzz is the tensor's principal value of largest size. A coupling is the size of eQVzz/h, for the isotope's tabulated quadrupole moment Q (Stone, IAEA, INDC(NDS)-0833, 2021).", "Spin–orbit coupling is left out, which can move the gradients at and beside Pt, In and Sn. In our tests it moved some heavy elements' by next to nothing, and Bi's in Bi₂Se₃ by over half.", "We haven't compared a gradient at Pt with measurement, so the known error doesn't cover it."], "caution": "Some of these results are doubtful; see the notes after them.", "structure": {"origin_choice": 2, "cell": {"a": 4.109, "b": 5.518, "c": 7.162}, "sites": [["Pt", "4e", 0.25, 0.5015, 0.2427], ["In", "2a", 0.25, 0.25, 0.5781], ["Sn", "2b", 0.25, 0.75, 0.9132]], "relaxed_in": "r²SCAN", "starting_structure": "a calculated one from the Alexandria database"}, "values": {"sites": {"Pt": {"Vzz_1e21_V_per_m2": -29.7, "asymmetry": 0.02, "Vzz_axis": "along b (towards a neighbouring Pt)"}, "In": {"Vzz_1e21_V_per_m2": 7.37, "asymmetry": 0.29, "isotope": "115In", "quadrupole_coupling_size_MHz": 138, "highest_NQR_line_MHz": 22.8}, "Sn": {"Vzz_1e21_V_per_m2": 7.37, "asymmetry": 0.18}}}, "ground_state": {"method": "r²SCAN", "program": "dft", "energy_above_hull_meV_per_atom": 0, "magnetic_order": "none"}, "notes_on_the_results": {"notes": ["By Löwdin's projections in the DFT code, Pt's d orbitals hold 9.07 electrons, and dxy + dx²−y² − (dxz + dyz)/2 − dz² is +0.10, with z along the axis of Vzz. These counts move charge from anions to cations, so they compare only between sites with like neighbours, and to about 0.03 electron. A positive imbalance makes Vzz more positive, but uneven p orbitals, which aren't counted, often outweigh it.", "The gradient at Pt is what is left of large parts that cancel.", "At In and Sn, a coarser mesh of k-points may change the gradient by up to a quarter, or by 0.04 × 10²¹ V/m² where it is small.", "The remaining notes are on the crystal's structure and ground state.", "The crystal's relaxation began in space group P2_1/m with 8 atoms in the primitive cell, and ended within 0.03 Å of the higher symmetry of space group Pmmn."]}, "run_times": {"this_property": ["r²SCAN single point with electric field gradients (8 atoms, 2,400 k-points): 53 s on 16 vCPUs (Intel Xeon).", "r²SCAN single point with electric field gradients on a coarser k-mesh as a check (8 atoms, 1,120 k-points): 2.0 min on 4 vCPUs (Intel Xeon).", "r²SCAN single point (8 atoms, 540 k-points): 16 s on 16 vCPUs (AMD EPYC).", "Together these used 27 vCPU-minutes."]}}